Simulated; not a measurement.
{"formula": "Bi3TcO7", "space_group": "P2_1", "property": "magnetic ground state among collinear orders", "method": {"name": "r²SCAN", "program": "dft", "known_error": "On oxides and halides that come out as metals without a U in our tests, it told rightly whether a magnet has a net moment or is an antiferromagnet in 25 of 44, and gave moments to 32 of 38 that have no magnetic order. Its competing phases and elements may have used any of our builds. Put on one zero, their energies agreed within 0.13 meV per atom in nine of ten, but about one magnetic run in fifty ended in another state."}, "notes": ["The moments are spins alone, and a site's is that within a sphere whose radius is about 0.4 of its atom's shortest bond. That holds only a third to three quarters of a 4d or 5d ion's spin.", "A label such as O4 counts that element's sites, in the structure's order.", "The values with spin–orbit coupling rest on a further run, with no atom moved and the spins started along c. All the others leave it out.", "The polarisation is averaged over about 0.1 eV.", "Without a U, r²SCAN can turn an insulating oxide or halide with moments into a metal.", "r²SCAN can give a metal moments that are too large, or that the real one lacks, and can choose the wrong order."], "caution": "Some of these results are doubtful; see the notes after them.", "values": {"magnetic_order": "ferromagnetic", "kind_of_order_is_decided_in_this_method": true, "net_moment_μB_per_formula_unit": 2.0, "magnetisation_T": 0.15, "site_moments_μB": {"Tc": 1.15, "O4": 0.07, "O1": 0.07}, "spin_polarisation_at_fermi_level_percent": 100, "whole_band_gap_of_the_insulating_spin_eV": 1.26, "with_spin_orbit": {"sizes_of_spin_moments_μB": {"Tc": 1.14}, "net_spin_moment_μB_per_formula_unit": 1.98}, "without_it_on_the_same_k_points": {"sizes_of_spin_moments_μB": {"Tc": 1.15}, "net_spin_moment_μB_per_formula_unit": 2.0}, "list_of_orders_from_another_structure_or_filling": [{"order": "parallel spins", "energy_meV_per_magnetic_atom": 0}, {"order": "spins opposed in none of the Tc–Tc pairs at 3.75 Å and 1/4 at 6.66 Å", "energy_meV_per_magnetic_atom": 5.2}, {"order": "spins opposed in none of the Tc–Tc pairs at 3.75 Å and half at 6.66 Å", "energy_meV_per_magnetic_atom": 8.4}, {"order": "spins opposed in half of the Tc–Tc pairs at 3.75 Å and none at 6.66 Å", "energy_meV_per_magnetic_atom": 20}, {"order": "spins opposed in all of the Tc–Tc pairs at 3.75 Å and none at 6.66 Å", "energy_meV_per_magnetic_atom": 97}]}, "structure": {"cell": {"a": 6.643, "b": 7.52, "c": 6.657, "beta": 107.8}, "sites": [["Bi", "2a", 0.0004, 0, 0.0207], ["Bi", "2a", 0.4609, 0.243, 0.95], ["Bi", "2a", 0.4786, 0.9947, 0.4911], ["Tc", "2a", 0.0041, 0.7426, 0.5034], ["O", "2a", 0.0195, 0.7808, 0.7943], ["O", "2a", 0.0505, 0.991, 0.45], ["O", "2a", 0.0684, 0.2004, 0.8075], ["O", "2a", 0.3062, 0.7054, 0.57], ["O", "2a", 0.3156, 0.2806, 0.5848], ["O", "2a", 0.3579, 0.9801, 0.1286], ["O", "2a", 0.3628, 0.5361, 0.1488]], "relaxed_in": "r²SCAN", "starting_structure": "a calculated one from the Alexandria database"}, "ground_state": {"method": "r²SCAN", "program": "dft", "energy_above_hull_meV_per_atom": 35}, "notes_on_the_results": {"notes": ["By their coarse meshes of k-points, the list's energies can be several meV off.", "The runs in the list of orders had another structure, spin state or filling of the orbitals than the ground state, so their energies don't measure the coupling of its spins.", "The crystal's relaxation began in space group C222_1 with 22 atoms in the primitive cell, and didn't keep that symmetry.", "The pairs that O bridges at over 140° are Tc–O–Tc at 3.76 Å (148°).", "This is the lowest state found from 11 collinear starts. The list's distances and energies, per Tc, are from rougher runs with fewer k-points, on the structure to which parallel spins first relaxed. With the two compared states relaxed and with the full k-points, the best other state of short period (spins opposed in none of the pairs at 3.75 Å and half at 6.66 Å) lies 10.5 meV per Tc higher. An order that turns over less often, as with two layers up and two down, or unevenly, as with one spin in four, lies closer to parallel spins, at +5.2 meV per Tc in the rougher runs, but isn't counted as the best other state. The list leaves out further states, from +31 up.", "Parallel spins gain 38 meV per Tc by a distortion that changes the crystal's symmetry, to which an opposed order led, and the comparison allows for that.", "It is a half-metal, with its gap in the minority spin."]}}